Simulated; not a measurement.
{"material": "AlN with La on 16.7% of the cation sites, as a (0001) film at +2% biaxial strain", "series": ["AlN with 8 X on cation sites, in a cell of 48 formula units, as a film at +2% strain: the element X changes", "AlN with n La on cation sites, in a cell of 48 formula units, as a film at +2% strain: the number n changes", "AlN with 8 La on cation sites, in a cell of 48 formula units, as a film: the strain changes", "Wurtzites with 8 La on cation sites, in a cell of 48 formula units, as a film at +2% strain: the host changes"], "method": "Plane-wave PAW DFT in our DFT code, with static nuclei, in a neutral periodic cell of 48 formula units, Al40La8N48. Structures were searched with the learned potential PET-MAD, which also proposed the steps, and relaxed on r²SCAN+rVV10's forces at the k-point (¼, ¼, ¼). Values in r²SCAN, PBEsol and LDA are each relaxed again in that functional, on its own lattice, and HSE06's are single points on the r²SCAN+rVV10 structures. Energies, gaps and charges are taken on four k-points that include Γ, after a search for lower electronic states, which also tries spin in the main method, and in the others if the gap is narrow. A gap is between the last filled and the first empty level there, a defect's included. The smooth cutoff is centred at 570 eV, or 510 eV in HSE06. The film is a bulk cell with no surfaces, whose plane is held at this strain from the same composition's stress-free wurtzite phase (positive is tensile). Its height is free. The cations are in one fixed quasi-random arrangement. Coordinations are Hoppe's effective ones, with their weighted bond lengths. The layered structure is the wurtzite's own cell, relaxed with each column's mean buckling held at zero, so it needn't be a minimum. Two cells' levels are lined up by the mean electrostatic potential at their N atoms. There is no vibrational, surface or interface energy.", "known_errors": ["The checks against measurements give mean differences, for r²SCAN+rVV10 unless another method is named. Our marks were set beforehand. A value's is in brackets, and changes between compositions or stresses have to be within 50% of their size, with 80% going the right way.", "The lattice constant a, against AlScN and GaScN films: 0.8% off on 13 values (mark 1%); the changes are 31% off; 9 of 9 go the right way. This met our marks.", "The ratio c/a, against AlScN, AlBN, GaScN and ZnMgO films: 0.9% off on 20 values (mark 1.5%); the changes are 33% off; 12 of 12 go the right way. This met our marks.", "The HSE06 gap, against AlScN, AlBN, AlYN and ZnMgO films: 12% off on 13 values (mark 10%); the changes are 39% off; 7 of 8 go the right way. This missed our marks.", "The dopant's share past which rock salt is lower than wurtzite, against where it first appears in films: 33% off on 4 values (mark 25%). This missed our marks. It's 49% against 35 to 40% in AlScN, 37% against 58% in ZnMgO, and 19% against 30% in AlCrN.", "Other dopants weren't checked, nor the effects of vacancies or strain.", "VASP's r²SCAN+rVV10 differs by 1% on 7 energies (of 339 meV per formula unit on average).", "In undoped crystals, on 33 energies (of 350 meV per formula unit on average), the differences from the RPA are 3% for r²SCAN+rVV10, 5% for r²SCAN, 9% for PBEsol, 6% for LDA and 4% for HSE06.", "A doped cell's stress-free phases are searched twice, the second time harder. So a lower form may remain.", "Another quasi-random arrangement of the dopants changed 36 energies between phases by 5% on average, and 27 meV per formula unit at most."], "energy_over_the_wurtzite_phase_meV_per_formula_unit": {"layered hexagonal (held flat)": {"r²SCAN+rVV10": 351.6, "r²SCAN": 349.1, "PBEsol": 316.3, "LDA": 327.7, "HSE06": 344.9, "methods_agree_on_the_sign": "yes"}}, "lowest_of_these": {"r²SCAN+rVV10": "wurtzite", "r²SCAN": "wurtzite", "PBEsol": "wurtzite", "LDA": "wurtzite", "HSE06": "wurtzite"}, "changes": {"from": "AlN with La on 16.7% of the cation sites, as a (0001) film at 0% biaxial strain", "the layered hexagonal (held flat) phase's energy over the wurtzite phase's, in meV per formula unit": {"r²SCAN+rVV10": -84.5, "r²SCAN": -79.2, "PBEsol": -94.2, "LDA": -96.7, "HSE06": -86.7, "methods_agree_on_the_sign": "yes"}, "the wurtzite phase's gap, in eV": {"r²SCAN+rVV10": -0.04, "r²SCAN": -0.03, "PBEsol": -0.02, "LDA": -0.02, "HSE06": -0.04, "methods_agree_on_the_sign": "too close to tell"}, "the wurtzite phase's last filled and first empty levels, in eV": {"HSE06": [-0.04, -0.09]}}, "phases": {"wurtzite": {"search": "PET-MAD relaxed 17 starts, of which 17 kept this phase, and r²SCAN+rVV10 refined 1.", "r²SCAN+rVV10": {"a_A": 3.31, "c_A": 5.121, "c_over_a": 1.547, "mean_u": 0.3882, "least_and_most_buckling_of_a_column_A": [0.08, 0.73], "volume_per_cation_site_A3": 24.3, "by_element": {"Al": {"coordination": 3.9, "bond_A": 1.932, "bader_charge_e": 2.48}, "La": {"coordination": 4.2, "bond_A": 2.361, "bader_charge_e": 1.82}, "N": {"coordination": 3.5, "bond_A": 1.943, "bader_charge_e": -2.37}}, "mean_stress_in_the_plane_GPa": 6.5}, "r²SCAN": {"a_A": 3.316, "c_A": 5.13}, "PBEsol": {"a_A": 3.316, "c_A": 5.109}, "LDA": {"a_A": 3.289, "c_A": 5.07}, "gap_eV": {"r²SCAN+rVV10": 2.78, "r²SCAN": 2.81, "PBEsol": 2.24, "LDA": 2.34, "HSE06": 3.58}}, "layered hexagonal (held flat)": {"r²SCAN+rVV10": {"a_A": 3.31, "c_A": 4.864, "c_over_a": 1.469, "mean_u": 0.5, "least_and_most_buckling_of_a_column_A": [0.0, 0.0], "volume_per_cation_site_A3": 23.08, "by_element": {"Al": {"coordination": 3.6, "bond_A": 1.876, "bader_charge_e": 2.49}, "La": {"coordination": 4.3, "bond_A": 2.337, "bader_charge_e": 1.82}, "N": {"coordination": 3.1, "bond_A": 1.875, "bader_charge_e": -2.38}}, "mean_stress_in_the_plane_GPa": -11.0}, "r²SCAN": {"a_A": 3.316, "c_A": 4.899}, "PBEsol": {"a_A": 3.316, "c_A": 4.791}, "LDA": {"a_A": 3.289, "c_A": 4.746}, "gap_eV": {"r²SCAN+rVV10": 2.44, "r²SCAN": 2.46, "PBEsol": 1.97, "LDA": 2.05, "HSE06": 3.21}, "last_filled_and_first_empty_levels'_shifts_from_the_wurtzite_phase_eV": {"HSE06": [0.47, 0.1]}}}, "r²SCAN+rVV10_structure_of_the_wurtzite_phase": {"cell_A": [[9.931, 0.0, 0.0], [0.0, 11.467, 0.0], [0.0, 0.0, 10.242]], "fractional_positions": {"Al": "0.0042 0.9995 0.9982; 0.1590 0.2464 0.9956; 0.9937 0.1584 0.2426; 0.1606 0.4048 0.2403; 0.9896 0.0008 0.4999; 0.1497 0.2530 0.4926; 0.9955 0.1654 0.7475; 0.1584 0.4061 0.7541; 0.0133 0.5064 0.9931; 0.1571 0.7559 0.0066; 0.0073 0.6779 0.2478; 0.1529 0.9263 0.2453; 0.9926 0.4997 0.5112; 0.1465 0.7646 0.5050; 0.9929 0.6707 0.7509; 0.1504 0.9230 0.7580; 0.3260 0.9980 0.9994; 0.4986 0.2522 0.0077; 0.3260 0.1775 0.2408; 0.5092 0.3946 0.2436; 0.5065 0.2426 0.4876; 0.3258 0.1542 0.7546; 0.3288 0.4863 0.0170; 0.4955 0.7550 0.9979; 0.5069 0.9283 0.2573; 0.5148 0.7594 0.5206; 0.5002 0.9199 0.7540; 0.8309 0.2527 0.9859; 0.6728 0.1564 0.2583; 0.6783 0.9955 0.5002; 0.8327 0.2493 0.5109; 0.6660 0.1599 0.7371; 0.8432 0.4215 0.7523; 0.6650 0.5000 0.9990; 0.8517 0.7522 0.9945; 0.8454 0.9195 0.2588; 0.6806 0.5009 0.5188; 0.8353 0.7485 0.5130; 0.6800 0.6751 0.7562; 0.8444 0.9140 0.7449", "La": "0.3297 0.0072 0.4917; 0.5094 0.3916 0.7497; 0.3285 0.6717 0.2448; 0.3279 0.4911 0.4732; 0.3215 0.6757 0.7493; 0.6732 0.0046 0.9961; 0.8502 0.4086 0.2490; 0.6715 0.6772 0.2476", "N": "0.9965 0.0039 0.1860; 0.1508 0.2446 0.1820; 0.9903 0.1634 0.4368; 0.1177 0.4038 0.4230; 0.9967 0.0075 0.6876; 0.1598 0.2427 0.6880; 0.9964 0.1638 0.9348; 0.1656 0.4091 0.9426; 0.0400 0.5246 0.1753; 0.1458 0.7737 0.1863; 0.9951 0.6628 0.4409; 0.1306 0.9134 0.4279; 0.0059 0.5026 0.6997; 0.1248 0.7729 0.6868; 0.0076 0.6663 0.9357; 0.1638 0.9182 0.9470; 0.3291 0.0083 0.2026; 0.5077 0.2319 0.1921; 0.3254 0.2112 0.4218; 0.5414 0.4016 0.4419; 0.3216 0.9910 0.7187; 0.4901 0.1988 0.6657; 0.3313 0.1682 0.9452; 0.4940 0.4164 0.9714; 0.3353 0.4567 0.2046; 0.4981 0.7885 0.1732; 0.3310 0.7092 0.4885; 0.5303 0.9075 0.4412; 0.3100 0.4788 0.6933; 0.5310 0.7655 0.7021; 0.3279 0.6583 0.9895; 0.4728 0.9081 0.9342; 0.6762 0.9964 0.2237; 0.8271 0.2168 0.1706; 0.6754 0.1619 0.4458; 0.8343 0.4150 0.4796; 0.6756 0.9967 0.7003; 0.8319 0.2503 0.6965; 0.6570 0.2025 0.9171; 0.8420 0.4210 0.9489; 0.6493 0.4855 0.1793; 0.8640 0.7685 0.1794; 0.6696 0.6633 0.4768; 0.8361 0.9104 0.4493; 0.6932 0.5152 0.7055; 0.8374 0.7523 0.6974; 0.6715 0.6714 0.9521; 0.8657 0.9051 0.9274"}}, "run_times": ["one phase's search with PET-MAD, and its r²SCAN+rVV10 relaxations in our DFT code (96 atoms): 182 s on 4 vCPUs (AMD EPYC).", "one phase's search with PET-MAD, and its r²SCAN+rVV10 relaxations in our DFT code (96 atoms): 133 s on 8 vCPUs (AMD EPYC).", "one phase's r²SCAN+rVV10 relaxations in our DFT code as a clamped film, with starts and steps from PET-MAD (96 atoms): 99 s on 8 vCPUs (AMD EPYC).", "one route's r²SCAN+rVV10 relaxations and elastic bands in our DFT code, with starts and steps from PET-MAD (96 atoms): 1,591 s on 8 vCPUs (Intel Xeon).", "r²SCAN+rVV10 single points in our DFT code, with a search for lower electronic states and Bader charges (96 atoms): 492 s on 8 vCPUs (Intel Xeon).", "the phases, bands and saddle relaxed again in r²SCAN, in our DFT code, with steps from PET-MAD (96 atoms): 656 s on 8 vCPUs (Intel Xeon).", "r²SCAN single points in our DFT code, with a search for lower electronic states (96 atoms): 90 s on 8 vCPUs (Intel Xeon).", "the phases, bands and saddle relaxed again in PBEsol, in our DFT code, with steps from PET-MAD (96 atoms): 584 s on 8 vCPUs (Intel Xeon).", "PBEsol single points in our DFT code, with a search for lower electronic states (96 atoms): 74 s on 8 vCPUs (Intel Xeon).", "the phases, bands and saddle relaxed again in LDA, in our DFT code, with steps from PET-MAD (96 atoms): 547 s on 8 vCPUs (Intel Xeon).", "LDA single points in our DFT code, with a search for lower electronic states (96 atoms): 98 s on 8 vCPUs (Intel Xeon).", "HSE06 single points in our DFT code, with a search for lower electronic states (96 atoms): 1,387 s on 16 vCPUs (Intel Xeon)."]}